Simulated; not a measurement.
{"formula": "Rb3BiNp2Se6", "space_group": "C2/m", "property": "band gap", "method": {"name": "HSE06, without phonons or spin–orbit coupling", "program": "dft", "known_error": "We have no test on such magnets, and in our tests on four magnetic dioxides of actinides HSE06 missed the measured gap by 0.3 eV on average."}, "notes": ["The least direct gap is taken within one spin.", "Spin–orbit coupling, which is left out, may narrow this gap.", "In our tests on 266 insulators with bismuth, it took 0.45 eV off the gap in the median, and up to 1.7.", "HSE06 with spin–orbit coupling isn't set up here for magnets.", "Coordinates of k are in the reciprocal axes of the conventional cell.", "The remaining notes are on the crystal's structure and ground state.", "A partly filled 5f shell has several states in r²SCAN, and a calculation can end in one that is up to 0.1 eV per atom above the lowest, with another gap and another ranking of the magnetic orders.", "The ground state's moments on neptunium are the spins alone, without the orbital moments that spin–orbit coupling brings. The real moments on neptunium, and their order, may be quite different, or they may vanish.", "r²SCAN puts the filled 5f levels of neptunium too high and the empty ones too low, so the real gap may be much wider than r²SCAN's.", "The ground state's two gaps alone don't show whether spin–orbit coupling has inverted the bands.", "r²SCAN+rVV10 can choose the wrong magnetic order, or give one to a crystal that really has none."], "caution": "The crystal's structure or ground state is in some doubt; see the notes after the results.", "values": {"band_gap_eV": 2.14, "gap_type": "indirect", "valence_top_at": "Γ", "conduction_bottom_at": "zone-boundary point k = (0, 1, 0)", "least_direct_gap_eV": 2.41, "least_direct_gap_at": "zone-boundary point k = (0.5, 0.5, −0.5)", "band_gap_with_spin_orbit_eV": null}, "structure": {"cell": {"a": 7.52, "b": 12.932, "c": 8.269, "beta": 107.37}, "sites": [["Rb", "2a", 0, 0, 0], ["Rb", "4g", 0, 0.335, 0], ["Bi", "2d", 0, 0.5, 0.5], ["Np", "4h", 0, 0.1679, 0.5], ["Se", "4i", 0.2339, 0, 0.7023], ["Se", "8j", 0.2353, 0.3328, 0.7031]], "relaxed_in": "r²SCAN+rVV10", "starting_structure": "a calculated one from the Alexandria database"}, "ground_state": {"method": "r²SCAN+rVV10", "program": "dft", "energy_above_hull_meV_per_atom": 0, "band_gap_eV": 1.23, "band_gap_with_spin_orbit_eV": 0.61, "magnetic_order": "ferromagnetic", "kind_of_order_is_decided_in_this_method": false}, "notes_on_the_results": {"notes": ["Both edges belong to the majority spin.", "The remaining notes are on the crystal's structure and ground state.", "The magnetic order is undecided, since the lowest states are too close to rank with confidence.", "The gap depends on the order: in r²SCAN+rVV10 and on the same k-points, another state, with opposed spins and no net moment, has a gap that is 0.08 eV wider."]}, "run_times": {"this_property": ["HSE06 single point with band energies, 2 runs (12 atoms, 3×3×3 k-mesh, bands at 6 k-points, spin-polarised): 10 to 16 min each on 16 vCPUs.", "PBEsol+U single point, 3 runs (12 atoms, 8 k-points, spin-polarised): 17 s to 4.8 min each on 4 vCPUs (Intel Xeon), summing to 5.8 min.", "PBEsol+U search for the lowest filling of the orbitals (12 atoms, 8 k-points, spin-polarised, light settings): 4.5 min on 4 vCPUs (Intel Xeon).", "Together these used 7.8 vCPU-hours."]}}